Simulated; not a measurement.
{"formula": "BaAu2Al", "space_group": "P6_3/mmc", "property": "relaxed structure and formation energy", "method": {"name": "r²SCAN", "program": "our DFT code", "known_error": "On alloys and other crystals with few anions or none in our tests, it missed measured formation enthalpies by 0.05 eV per atom and volumes by 1.5% on average. Its competing phases and elements may have used any of our builds. Put on one zero, their energies agreed within 0.13 meV per atom in nine of ten, but about one magnetic run in fifty ended in another state."}, "notes": ["A learned potential took the relaxation's first steps, and DFT finished it. No distortion of lower symmetry was looked for, except any that an order of spins or orbitals brings, so the crystal may be unstable against one.", "The values with spin–orbit coupling rest on a further run, with no atom moved. All the others leave it out. In our tests on six compounds, our DFT code and VASP differed by 0.01 eV per atom on average in the coupling's effect on the formation energy.", "The hull is built from a list of measured and predicted phases of these elements, in the same method. Most of those were relaxed by a learned potential and then loosely by DFT, which in a few left the potential's cell as it was.", "In our tests the cohesive energies of 22 transition metals missed by 0.4 eV per atom on average, and a compound carries its elements' errors in proportion.", "The states at the Fermi level are averaged over about 0.1 eV.", "The formation energy is relative to bcc Ba, fcc Au and fcc Al."], "structure": {"cell": {"a": 4.525, "c": 11.619}, "sites": [["Ba", "2c", "1/3", "2/3", 0.25], ["Au", "4f", "1/3", "2/3", 0.549], ["Al", "2a", 0, 0, 0]], "relaxed_in": "r²SCAN", "before_relaxation": {"source": "a calculated one from the Alexandria database", "space_group": "P6_3/mmc", "cell": {"a": 4.558, "c": 11.723}, "sites": [["Ba", "2c", "1/3", "2/3", 0.25], ["Au", "4f", "1/3", "2/3", 0.551], ["Al", "2a", 0, 0, 0]]}}, "values": {"formation_energy_eV_per_atom": -0.675, "energy_above_hull_meV_per_atom": 62, "cohesive_energy_eV_per_atom": 3.79, "band_gap_eV": 0.0, "states_at_fermi_level_per_eV_per_atom": 0.4, "unenhanced_sommerfeld_coefficient_mJ_per_K2_per_mol_of_atoms": 0.94, "density_g_per_cm3": 9.0, "volume_Å3_per_atom": 25.75, "magnetic_order": "none", "formation_energy_with_spin_orbit_eV_per_atom": -0.693, "band_gap_with_spin_orbit_eV": 0.0, "states_at_fermi_level_with_spin_orbit_per_eV_per_atom": 0.4, "dimensions_of_bonding": 3, "is_polar": false, "nearest_neighbours_Å": {"Au–Al": 2.67, "Ba–Au": 3.47}, "neighbours": {"Ba": "8 Au (2 at 3.47 and 6 at 3.50 Å) and 6 Al at 3.91 Å", "Au": "3 Al at 2.67 Å, 3 Au at 2.85 Å and 4 Ba (1 at 3.47 and 3 at 3.50 Å)", "Al": "6 Au at 2.67 Å and 6 Ba at 3.91 Å [icosahedron]"}, "lowest_mixture_of_other_formulas": [{"formula": "BaAu2Al2", "space_group": "C2/c", "share_of_atoms": 0.625, "formation_energy_eV_per_atom": -0.689, "structure_is_by_analogy": true}, {"formula": "BaAu2", "space_group": "P6/mmm", "share_of_atoms": 0.375, "formation_energy_eV_per_atom": -0.816, "structure_is_from": "the Materials Project"}], "energy_above_that_mixture_meV_per_atom": 62}, "notes_on_the_results": {"notes": ["Another structure of this formula, one built by analogy with a form of BaAu₂Cd, in space group Pnma, lies 59 meV per atom below the crystal. That structure has a formation energy of −0.734 eV per atom and 24.9 Å³ per atom, and is listed with 16 atoms in its primitive cell. On its own mesh of k-points, that structure's gap is zero in r²SCAN.", "No lower state came from starting with parallel spins."]}, "run_times": {"relaxation_and_ground_state": ["The learned potential PET-MAD, first guess at the structure, which DFT may not use (8 atoms): 15 s on 4 vCPUs (AMD EPYC).", "Our DFT code, r²SCAN single point, 5 runs (8 atoms): from 9 s (192 k-points, light settings) to 19 s (192 k-points, spin-polarised, light settings) on 4 vCPUs (Intel Xeon), summing to 73 s.", "Our DFT code, r²SCAN relaxation (8 atoms, 256 k-points, 5 steps): 25 s on 4 vCPUs (Intel Xeon).", "Our DFT code, r²SCAN relaxation (8 atoms, 605 k-points, 5 steps): 15 s on 16 vCPUs (Intel Xeon).", "Our DFT code, r²SCAN single point with band energies (8 atoms, 324 k-points, bands at 120 k-points): 9 s on 16 vCPUs (Intel Xeon).", "Our DFT code, r²SCAN single point with density of states (8 atoms, 147 k-points, 1,176-point k-mesh for the density of states): 30 s on 4 vCPUs (Intel Xeon).", "Our DFT code, r²SCAN+SOC single point with density of states (8 atoms, 147 k-points, 1,176-point k-mesh for the density of states): 19 s on 16 vCPUs (Intel Xeon).", "Together these used 21 vCPU-minutes."]}}